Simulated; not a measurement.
{"formula": "TlCr3S5", "space_group": "C2/m", "property": "lattice thermal conductivity", "of": {"temperature_K": 600}, "method": {"name": "the phonons' Boltzmann equation with three-phonon, four-phonon and isotope scattering but none by spins, and wave-like tunnelling between branches, on forces from r²SCAN", "program": "The DFT code, phono3py 4.13 and FourPhonon 1.3, with our own scripts for the force constants", "known_error": "In our test of r²SCAN near 300 K on 7 crystals with such strongly damped phonons, it was typically a factor of 1.4 from the measured value, and mostly too low. None of those was a metal or a magnet, or held hydrogen."}, "notes": ["The crystal is taken as perfectly ordered, and any mixing of its elements on one kind of site, as in a solid solution, would usually lower the conductivity, and greatly if their masses differ widely.", "The conductivity is a mean over directions, for the perfect lattice as it is at 0 K, whether or not that survives to this temperature.", "The force constants were fitted to the forces in 78 randomly displaced supercells, with Born charges found by perturbation theory with PBEsol+U, on the crystal as relaxed in that, with a U of 2.8 eV on Cr.", "The forces are those of the ferrimagnetic state that was calculated, at 0 K. Heat that the spins carry is left out, and so is their scattering of phonons. That scattering would lower the lattice's part, above all where the spins are disordered. In our test at 300 K, MnF₂, MnO and MnTe, and NiO and Fe₂O₃ with a U, came out at 0.7 to 1.4 times their measured conductivities, but Cr₂O₃ at 3.4 times.", "The strongest bonds set the cubic forces' share, which says little of a loosely held atom.", "The carriers' medians are weighted by the heat that each mode carries, and that of the free path needn't be the product of the other two. These medians follow whichever modes still carry the heat, so more scattering can raise them.", "The carriers' speed along a direction is only its part that way, and the figures that name no direction are of the mean.", "Branches are counted from the lowest at each wavevector.", "The phonons' mesh has 390 wavevectors, and a listed mode's share of the heat is that of all its equivalent wavevectors together. The modes nearest Γ also stand for the longer waves that the mesh misses, so their shares, and those of the lowest frequencies, depend on the mesh. The four-phonon rates are sampled at random, so the lifetime and share of a mode that is scattered mostly that way can be far off.", "Tunnelling between branches is in the conductivity, and is left out of the shares of the heat and of the medians.", "The heat capacity and the diffusivity too are the vibrations' alone.", "Wavevectors q are in the reciprocal axes of the conventional cell.", "The vibrations are calculated without spin–orbit coupling, which can shift them with such heavy atoms.", "The remaining notes are on the crystal's structure and ground state.", "r²SCAN can choose the wrong magnetic order, or give one to a crystal that really has none."], "caution": "Some of these results are doubtful; see the notes after them.", "structure": {"cell": {"a": 19.435, "b": 3.501, "c": 12.006, "beta": 122.22}, "sites": [["Tl", "4i", 0.2372, 0, 0.3238], ["Cr", "2a", 0, 0, 0], ["Cr", "2c", 0, 0, 0.5], ["Cr", "4i", 0.3364, 0, 0.1122], ["Cr", "4i", 0.4866, 0, 0.7273], ["S", "4i", 0.0763, 0, 0.8933], ["S", "4i", 0.0911, 0, 0.4179], ["S", "4i", 0.2443, 0, 0.8818], ["S", "4i", 0.4204, 0, 0.8462], ["S", "4i", 0.422, 0, 0.3505]], "relaxed_in": "r²SCAN", "starting_structure": "a calculated one from the Materials Project"}, "values": {"conductivity_W_per_m_K": 1.5, "conductivity_by_axis_W_per_m_K": {"a": 0.67, "b": 3.0, "c": 1.0}, "principal_conductivities_W_per_m_K": [0.54, 1.0, 3.0], "isotopically_pure_conductivity_W_per_m_K": 1.5, "conductivity_in_100_nm_grains_W_per_m_K": 1.5, "conductivity_by_axis_within_one_100_nm_grain_W_per_m_K": {"a": 0.62, "b": 2.9, "c": 0.96}, "frequency_below_which_heat_is_carried_in_100_nm_grains_cm-1": {"50%": 128, "90%": 210}, "percent_of_heat_by_the_lowest_three_branches_in_100_nm_grains": 6, "lattice_thermal_diffusivity_mm2_per_s": 0.73, "isochoric_heat_capacity_MJ_per_m3_K": 2.1, "heat_carriers": {"median_free_path_nm": 3.7, "median_speed_km_per_s": 2.1, "median_lifetime_ps": 1.8, "percent_of_heat_capacity_that_carries_half_the_heat": 5.9}, "heat_carriers_along_the_best_direction": {"median_speed_km_per_s": 2.0, "median_lifetime_ps": 1.8, "percent_of_heat_capacity_that_carries_half_the_heat": 5.2}, "heat_carriers_along_the_worst_direction": {"median_speed_km_per_s": 0.94, "median_lifetime_ps": 2.0, "percent_of_heat_capacity_that_carries_half_the_heat": 1.1}, "frequency_below_which_heat_is_carried_cm-1": {"50%": 127, "90%": 208}, "percent_of_heat_by_frequency_cm-1": {"0 to 50": 12, "50 to 100": 16, "100 to 150": 39, "150 to 200": 22, "200 to 250": 6, "250 to 300": 2, "over 300": 4}, "percent_of_heat_by_branch": {"1": 3, "2": 4, "3": 0, "4": 2, "5": 0, "6": 0, "7 to 54": 89}, "modes_that_carry_the_most_heat": [{"branch": 2, "at": "q = (1/3, 0, −1/5)", "equivalent_wavevectors": 2, "frequency_cm-1": 15, "speed_km_per_s": 2.1, "lifetime_ps": 32, "percent_of_heat": 1.1}, {"branch": 2, "at": "q = (1/3, 0, 0)", "equivalent_wavevectors": 2, "frequency_cm-1": 15, "speed_km_per_s": 1.9, "lifetime_ps": 30, "percent_of_heat": 0.9}, {"branch": 10, "at": "q = (1/3, 2/13, −1/5)", "equivalent_wavevectors": 4, "frequency_cm-1": 100, "speed_km_per_s": 5.5, "lifetime_ps": 2.4, "percent_of_heat": 0.8}, {"branch": 2, "at": "q = (0, 1/13, 0)", "equivalent_wavevectors": 2, "frequency_cm-1": 20, "speed_km_per_s": 2.3, "lifetime_ps": 15, "percent_of_heat": 0.8}, {"branch": 4, "at": "q = (1/3, 0, 0)", "equivalent_wavevectors": 2, "frequency_cm-1": 25, "speed_km_per_s": 2.8, "lifetime_ps": 11, "percent_of_heat": 0.7}, {"branch": 1, "at": "q = (0, 0, 1/5)", "equivalent_wavevectors": 2, "frequency_cm-1": 15, "speed_km_per_s": 1.7, "lifetime_ps": 26, "percent_of_heat": 0.6}, {"branch": 10, "at": "q = (0, 2/13, 1/5)", "equivalent_wavevectors": 4, "frequency_cm-1": 103, "speed_km_per_s": 5.0, "lifetime_ps": 2.1, "percent_of_heat": 0.6}, {"branch": 1, "at": "q = (0, 1/13, 0)", "equivalent_wavevectors": 2, "frequency_cm-1": 17, "speed_km_per_s": 2.0, "lifetime_ps": 12, "percent_of_heat": 0.5}], "heat_capacity_weighted_anharmonic_linewidth_percent_of_frequency": 6.0, "that_linewidth_without_four_phonon_scattering_percent": 3.4, "cubic_forces_at_classical_thermal_displacements_percent_of_harmonic": 23, "four_phonon_percent_of_heat_carrying_phonons_scattering": 26, "tunnelling_percent_of_conductivity": 19}, "ground_state": {"method": "r²SCAN", "program": "dft", "energy_above_hull_meV_per_atom": 0, "magnetic_order": "ferrimagnetic", "kind_of_order_is_decided_in_this_method": false}, "notes_on_the_results": {"notes": ["The direction of the lowest principal value lies 1° from the normal to b and c.", "The conductivity would be 38% higher without four-phonon scattering, and 1% higher in the relaxation-time approximation.", "Our own correction for the longest sound waves, which phono3py's mesh samples poorly, gives 3% of the conductivity.", "The grains' walls are taken to scatter every phonon. The conductivity in grains includes 0.28 W/(m K) of tunnelling, which was calculated again with the walls' scattering added to the modes' widths. The values by axis within one grain include tunnelling.", "Tunnelling isn't calculated again for the mean values without four-phonon scattering and with one isotope of each element, but is held at 0.28 W/(m K).", "By the fitted force constants, the lowest optical mode at Γ is 23 cm⁻¹, moving the atoms mostly along b, with 100% of its kinetic energy on Tl; and the lowest mode of the waves that double the cell, at q = (1/2, 1/2, 1/2), is 19 cm⁻¹, moving the atoms mostly along a, with 100% of its kinetic energy on Tl. Under 40 cm⁻¹ the fit can be off by tens of cm⁻¹, and can hide a weak instability. A mode can be low because its atoms are heavy, so these shares needn't show which atom is held most loosely.", "At 600 K its phonons are strongly damped. Heat then also shifts their frequencies, which is left out, and can change the value by a third or more.", "A separate calculation of its harmonic spectrum, by frozen waves, found no imaginary mode at its own wavevectors.", "The remaining notes are on the crystal's structure and ground state.", "The magnetic order is undecided, since the lowest states are too close to rank with confidence.", "Against the structure on which the magnetic orders were first compared, the lowest one's relaxation shifts atoms by up to 0.09 Å.", "Without a U, the gap in r²SCAN of a compound with moments on an open d shell can be several times too narrow."]}, "run_times": {"this_property": ["Drawing of randomly displaced supercells: 1 s on 4 vCPUs (Intel Xeon).", "r²SCAN single point, 82 runs (spin-polarised): from 13 s (54 atoms, 5 k-points) to 1.9 min (90 atoms, 18 k-points) on 16 vCPUs (AMD EPYC), summing to 51 min.", "PBEsol+U single point, 3 runs (18 atoms, spin-polarised): from 12 s (24 k-points, light settings) to 16 s (40 k-points) on 4 vCPUs (AMD EPYC), summing to 42 s.", "PBEsol+U single point (18 atoms, 160 k-points, spin-polarised): 19 s on 16 vCPUs (AMD EPYC).", "PBEsol+U relaxation, 2 runs (18 atoms, spin-polarised): 19 s (144 k-points, 2 steps) and 25 s (81 k-points, 7 steps) on 16 vCPUs (AMD EPYC).", "PBEsol+U search for the lowest filling of the orbitals (18 atoms, 12 k-points, spin-polarised, light settings): 11 s on 4 vCPUs (AMD EPYC).", "PBEsol+U single point with band energies, 3 runs (18 atoms, 144 k-points, spin-polarised): from 15 s (bands at 15 k-points) to 38 s (bands at 140 k-points) on 16 vCPUs (AMD EPYC), summing to 76 s.", "PBEsol+U DFPT permittivity and Born charges with their ground state (18 atoms, 81 k-points, further k-points of its own for the field's response, spin-polarised): 2.1 min on 16 vCPUs (AMD EPYC).", "phono3py and FourPhonon, phonon Boltzmann transport with three-phonon scattering and randomly sampled four-phonon processes, after a fit of force constants to given forces (18 atoms, 390 three-phonon q-points): 6.2 min on 16 vCPUs (AMD EPYC).", "Together these used 16 vCPU-hours."]}}